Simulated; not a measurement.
{"formula": "VCo2Pt3", "space_group": "Cmmm", "property": "Bader charges", "method": {"name": "r²SCAN, with Bader's analysis of the density", "program": "our DFT code", "known_error": "In our tests on over 100 crystals, our DFT code's and VASP's mean charges of an element differed by 0.01 e in the median, and by about 0.3 e at most, in perchlorates, where our DFT code's match a calculation with all the electrons."}, "notes": ["Sites are numbered by element in the order of the structure's list, and are given only where an element's atoms differ by 0.05 e or more.", "A Bader charge is not an oxidation state: in a salt it's usually smaller, and in an alloy it also counts how the atoms share the space.", "Our own script averages the atoms' charges, and gives any maximum of the density on a bond between two like atoms of a non-metal or metalloid to those atoms.", "Electrons between the atoms, as in an electride, count as an atom's unless the density has a maximum there.", "The values leave out spin–orbit coupling.", "The remaining notes are on the crystal's structure and ground state.", "r²SCAN puts the magnetic metals Cr, Fe and Co too low in energy beside many of their compounds, so one that has been made can seem unstable, most of all where that element is among its competing phases.", "r²SCAN can give a metal moments that are too large, or that the real one lacks, and can choose the wrong order."], "structure": {"cell": {"a": 3.818, "b": 11.445, "c": 7.523}, "sites": [["V", "4i", 0, 0.3404, 0], ["Co", "2a", 0, 0, 0], ["Co", "2d", 0, 0, 0.5], ["Co", "4j", 0, 0.328, 0.5], ["Pt", "4l", 0, 0.5, 0.2559], ["Pt", "8n", 0, 0.1664, 0.2454]], "relaxed_in": "r²SCAN", "starting_structure": "a calculated one from the Alexandria database"}, "values": {"mean_charges_e": {"V": 1.31, "Co": 0.49, "Pt": -0.76}, "charges_of_unlike_sites_e": {"Co1": 0.32, "Co2": 0.54, "Co3": 0.54, "Pt1": -0.72, "Pt2": -0.78}, "mean_basin_volumes_Å3": {"V": 9.1, "Co": 10.4, "Pt": 17.4}}, "ground_state": {"method": "r²SCAN", "program": "our DFT code", "energy_above_hull_meV_per_atom": 50, "magnetic_order": "ferrimagnetic"}, "run_times": {"this_property": ["Our DFT code, r²SCAN single point with Bader charges (12 atoms, 540 k-points, spin-polarised): 1.8 min on 16 vCPUs (Intel Xeon)."]}}